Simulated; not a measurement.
{"material": "amorphous In₆₃Sn₂₃Si₈W₆ oxide", "nominal_atomic_percent": {"In": 22.95, "O": 63.57, "Si": 2.91, "Sn": 8.38, "W": 2.19}, "how_its_cells_were_made": "The learned potential PET-MAD-S 1.6 cooled 6 melts of about 98 atoms (starting temperature 3600 to 4300 K) at 78 to 95 K/ps, with its pressure corrected to DFT's, to 45% of their starting temperature, and then to 300 K in a few ps. VASP, in r²SCAN+rVV10 without spin, then relaxed each glass's atoms and volume at 0 K. Springs kept the hot anions from pairing. So fast a quench leaves more disorder than a real glass has, and the composition may really crystallise or unmix.", "cell": "Number 3 of 6. One cell's values scatter about the glass's.", "atoms_in_the_cell": {"In": 22, "O": 61, "Si": 3, "Sn": 8, "W": 2}, "structure": {"method": "A learned potential's quench, last relaxed in r²SCAN+rVV10 by our DFT code.", "cubic_cell_side_angstrom": 10.875, "positions_angstrom": {"In": [[4.24, 4.72, 0.86], [2.02, 10.67, 3.69], [5.57, 6.34, 8.01], [7.93, 2.6, 4.14], [0.83, 9.25, 7.76], [2.79, 7.0, 9.93], [0.44, 1.63, 8.98], [3.8, 8.45, 6.23], [8.53, 7.62, 8.73], [8.0, 5.39, 1.66], [10.6, 4.27, 3.88], [0.48, 5.46, 8.4], [3.17, 3.04, 3.58], [5.57, 9.41, 8.96], [2.97, 7.93, 2.64], [7.88, 9.19, 6.24], [8.98, 2.07, 1.02], [5.15, 0.03, 4.81], [10.17, 0.88, 5.36], [8.35, 9.86, 2.75], [1.99, 10.46, 0.09], [8.15, 6.09, 5.13]], "O": [[10.16, 9.55, 1.68], [3.61, 0.24, 9.83], [3.21, 1.2, 4.85], [0.7, 0.9, 6.93], [5.76, 9.57, 6.31], [4.16, 7.99, 8.33], [7.67, 9.66, 8.49], [9.84, 6.42, 1.68], [8.78, 8.55, 4.4], [8.36, 3.93, 0.08], [9.21, 5.65, 8.53], [6.8, 4.42, 5.39], [3.47, 6.16, 3.71], [2.36, 2.35, 8.35], [4.4, 2.88, 10.23], [9.14, 1.64, 9.66], [2.45, 3.65, 1.56], [1.43, 8.11, 0.4], [9.73, 2.9, 5.23], [4.35, 5.56, 9.72], [4.7, 1.41, 7.11], [6.26, 1.79, 5.0], [9.8, 7.96, 10.35], [6.05, 0.69, 9.42], [10.62, 3.17, 1.81], [5.12, 1.08, 1.0], [10.21, 6.09, 5.07], [1.6, 1.68, 2.85], [8.64, 4.43, 3.32], [2.7, 9.99, 7.15], [2.24, 4.95, 7.3], [5.12, 4.28, 7.82], [9.97, 8.49, 6.86], [0.62, 10.45, 9.43], [4.14, 3.96, 5.27], [4.9, 3.99, 2.71], [2.67, 9.93, 1.9], [7.13, 2.4, 2.16], [7.79, 0.29, 0.97], [3.73, 6.84, 0.97], [1.85, 4.95, 9.94], [10.59, 3.48, 8.44], [0.42, 10.01, 4.8], [6.87, 6.4, 3.53], [4.59, 6.48, 6.01], [3.61, 9.41, 4.37], [8.48, 0.36, 6.54], [6.32, 10.76, 3.04], [7.54, 8.31, 1.39], [6.17, 5.89, 0.91], [0.82, 7.77, 2.98], [5.06, 9.06, 0.07], [1.63, 4.22, 4.46], [9.09, 0.82, 3.51], [1.79, 7.46, 5.71], [7.42, 7.13, 6.84], [5.18, 8.16, 2.62], [7.44, 2.74, 7.84], [6.62, 7.4, 9.52], [1.1, 1.6, 0.21], [1.23, 7.4, 8.6]], "Si": [[4.75, 1.28, 10.29], [6.51, 0.92, 1.79], [1.24, 2.56, 1.5]], "Sn": [[2.76, 1.07, 6.88], [5.31, 5.38, 4.18], [8.73, 3.77, 9.02], [3.33, 4.02, 8.83], [7.81, 0.79, 8.4], [10.83, 8.01, 4.84], [2.65, 5.61, 5.51], [5.69, 3.03, 6.45]], "W": [[10.63, 7.95, 1.07], [5.86, 7.78, 1.06]]}}, "density": {"method": "The volume that VASP's r²SCAN+rVV10 gave after the learned potential's quench.", "known_error": "It was 4% from the measured density (root mean square) in 45 oxide glasses and dense films.", "g_per_cm3": 6.33}, "thermal_conductivity": {"method": "Calculated by the harmonic theory of Allen and Feldman, in r²SCAN+rVV10 without spin, by our plane-wave PAW DFT code. That relaxed the cell's atoms again at its volume, to 0.003 eV/Å, and found its force constants by perturbation theory, at 500 eV and Γ. They were interpolated to 4×4×4 wavevectors, with the long-ranged forces of the Born charges. A mode's diffusivity sums its couplings to the others by the heat flux, and we gave that sum's delta function a Gaussian's standard deviation of 1.1 meV, which is four spacings of the lower half of the modes. The modes have Bose–Einstein statistics, and the structure is frozen at every temperature. Anharmonicity, the long free paths of sound waves, any electrons' heat and a film's interfaces are left out.", "known_error": "It usually reads low, and it failed its check on films. For about 55 bulk oxide glasses at room temperature, it gave a median 0.8 of the measured value, and 0.65 to 1.1 for eight in ten. About a quarter of those were measured as diffusivities, which we multiplied by our own heat capacities. For 19 oxide and nitride films the median was 0.8 too, but that range was 0.5 to 1.6, and it predicted the changes between one laboratory's films no better than assuming none. In–Zn and In–Ga–Zn oxides read 0.45 to 0.75, and no oxide of Hf or Zr could be checked. Other temperatures are nearly unchecked, and the cold values can be much lower still, as Si₃N₄'s was at 100 K.", "at_300_k_w_per_m_k": 0.695, "along_x_y_and_z_at_300_k_w_per_m_k": [0.73, 0.716, 0.639], "by_temperature_w_per_m_k": {"100 K": 0.401, "150 K": 0.521, "200 K": 0.602, "250 K": 0.657, "300 K": 0.695, "400 K": 0.741, "500 K": 0.766, "600 K": 0.781}}, "dielectric_response": {"method": "Perturbation theory in r²SCAN+rVV10 by our DFT code, on a shifted 2×2×2 mesh, with the ions' part from the harmonic modes at Γ. One soft mode can dominate that part in a cell.", "known_error": "These weren't themselves checked against measurements. In 356 oxide cells both constants were a median 2% above those of a method in VASP, whose static constant erred by about 25% against measured oxides. That one was 1.6 to 1.8 times too high for five of nine films with much La or Zr, and only 0.4 to 0.6 of the four highest measured constants, those of Nb₂O₅, SrTa₂O₆, LaLuO₃ and a bismuth borate.", "electronic_dielectric_constant": 4.1, "static_dielectric_constant": 14.3, "mean_born_charges_e": {"In": 3.31, "O": -2.04, "Si": 3.31, "Sn": 3.91, "W": 5.32}}, "run_times": ["r²SCAN+rVV10 relaxation, perturbation theory with a field and Allen–Feldman sums in our DFT code (96 atoms): 634 s on 16 vCPUs (AMD EPYC)."]}